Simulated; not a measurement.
{"formula": "Ti3Pd2In3", "space_group": "Immm", "property": "a calculation that gave no result", "of": {"calculation": "magnetocrystalline anisotropy", "settings": {"functional": "r2SCAN", "self-consistent": false}}, "method": {"name": "magnetocrystalline anisotropy, for the crystal as relaxed in r²SCAN", "program": "dft"}, "notes": ["The remaining notes are on the crystal's structure and ground state.", "r²SCAN can give a metal moments that are too large, or that the real one lacks, and can choose the wrong order."], "structure": {"cell": {"a": 4.261, "b": 4.322, "c": 15.567}, "sites": [["Ti", "2a", 0, 0, 0], ["Ti", "4j", 0.5, 0, 0.1353], ["Pd", "4i", 0, 0, 0.2478], ["In", "2c", 0.5, 0.5, 0], ["In", "4j", 0.5, 0, 0.3633]], "relaxed_in": "r²SCAN", "starting_structure": "a calculated one from the Alexandria database"}, "ground_state": {"method": "r²SCAN", "program": "dft", "energy_above_hull_meV_per_atom": 24, "magnetic_order": "antiferromagnetic"}, "notes_on_the_results": {"notes": ["The anisotropy is not settled, since the spins' response to spin–orbit coupling could not be solved.", "The remaining notes are on the crystal's structure and ground state.", "The crystal lies 24 meV per atom above another structure of this formula, one from OQMD in space group P-62m."]}, "run_times": {"this_calculation": ["r²SCAN single point with force-theorem magnetic anisotropy, stopped by an error (16 atoms, 196 k-points, spin-polarised): 61 s on 16 vCPUs (AMD EPYC)."]}}